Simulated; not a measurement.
{"formula": "La2CoGaC", "space_group": "P4/mmm", "property": "magnetocrystalline anisotropy and orbital moments", "method": {"name": "r²SCAN with spin–orbit coupling, in the projected form, by second variation, summed by tetrahedra", "program": "dft", "known_error": "On 20 ferromagnetic metals in our tests, given their measured structures and orders, it had the measured easy direction for 16 and the anisotropy constant within a factor of two for 10, but another order can reverse its sign. r²SCAN has no unique form for spins that can tilt. On 60 random magnets with small cells, in the DFT code but with smearing, older PAW data and coarser k-meshes, the spin–orbit part in its multicollinear form, which we trust less, differed from the projected form's by a median of 21%, and had the other sign for 6. In the projected form, second variation came within 10% of self-consistent runs for 56 of the 58 of those that had both."}, "notes": ["The anisotropy is for 0 K, and includes the dipolar energy. We haven't tested the orbital moments against measurements.", "The remaining notes are on the crystal's structure and ground state.", "r²SCAN puts the magnetic metals Cr, Fe and Co too low in energy beside many of their compounds, so one that has been made can seem unstable, most of all where that element is among its competing phases.", "r²SCAN can give a metal moments that are too large, or that the real one lacks, and can choose the wrong order."], "values": {"anisotropy_constant_MJ_per_m3": 0.59, "anisotropy_energy_meV_per_magnetic_atom": 0.4, "easy_axis": "c", "direction_is_clear_of_the_k_point_error": true, "orbital_moments_μB": {"spins along c": {"Co": 0.093}, "spins along a": {"Co": 0.054}}}, "structure": {"cell": {"a": 5.416, "c": 3.653}, "sites": [["La", "2e", 0, 0.5, 0.5], ["Co", "1a", 0, 0, 0], ["Ga", "1c", 0.5, 0.5, 0], ["C", "1b", 0, 0, 0.5]], "relaxed_in": "r²SCAN", "starting_structure": "a calculated one from the Alexandria database"}, "ground_state": {"method": "r²SCAN", "program": "dft", "energy_above_hull_meV_per_atom": 66, "magnetic_order": "antiferromagnetic"}, "notes_on_the_results": {"notes": ["In the calculated order, spins are opposed in all of the Co–Co pairs at 3.65 Å. The real crystal's pattern can be another.", "Spin–orbit coupling is added to the collinear state by second variation. In r²SCAN the spin moments within atomic spheres are Co ±1.42 μB.", "The easy axis is c. Spins at right angles to it, along a, cost 0.396 meV per magnetic atom more, so K = 0.59 MJ/m³, to within about 0.01 from the k-points and how they are summed.", "In meV per magnetic atom, the energy along a less that along c is made of +0.40 from spin–orbit coupling in second variation with smearing, +0.00 from removing the smearing and −0.01 from the dipolar fields between the atoms (without a sample's shape). Half the change in each element's spin–orbit energy is La +0.07, Co +0.34, Ga −0.01, C −0.01. That splits what two elements cause together equally between them, and would add up to the first part if second order were exact.", "Orbital moments are means over a site's atoms, projected on orthogonalised (Löwdin) atomic orbitals, in second variation, and positive where parallel to the atom's spin.", "The dipolar part is summed over the spin density of the run without spin–orbit coupling. It leaves out each atom's field on itself, taking an atom to be all the points that lie nearest to it.", "In its projected form, r²SCAN sees the spin density only along the direction that is being tested, so a tilt of the spins away from that direction has no exchange field.", "The finest k-mesh has 1,728 points. The directions' energies are summed on it by tetrahedra, which have no smearing but converge more slowly with the k-mesh. The density, the spin and orbital moments and the elements' shares have a Gaussian smearing of 0.1 eV. The PAW data and the cutoff, of 561 eV, are the defaults of the DFT code."]}, "run_times": {"this_property": ["r²SCAN single point (10 atoms, 6×6×6 k-mesh, spin-polarised): 32 s on 4 vCPUs (Intel Xeon).", "NumPy and SciPy, dipolar sum over the spin density: 7 s on 4 vCPUs (Intel Xeon).", "r²SCAN single point with force-theorem magnetic anisotropy, continued from the converged state (10 atoms, 6×6×6 k-mesh, 12×12×12 k-mesh for the non-self-consistent bands, spin-polarised): 5.9 min on 4 vCPUs (Intel Xeon).", "Together these used 26 vCPU-minutes."]}}